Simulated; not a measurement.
{"formula": "CaCo2F6", "space_group": "P-31m", "property": "magnetic ground state among collinear orders", "method": {"name": "r²SCAN+U (U = 2.3 eV on Co)", "program": "dft", "known_error": "On oxides and halides with a U in our tests, it told rightly whether a magnet has a net moment or is an antiferromagnet in 158 of 184, missed measured ordered moments by 0.3 μB on average, and gave an order to 10 of 11 that really have none. Its competing phases and elements may have used one too. Put on one zero, their energies agreed within 0.13 meV per atom in nine of ten, but about one magnetic run in fifty ended in another state."}, "notes": ["The moments are spins alone, and a site's is that within a sphere whose radius is about 0.4 of its atom's shortest bond.", "In our tests on five chlorides and bromides, the gap in r²SCAN with a U was up to 1.5 eV too narrow. We have tested no fluoride, whose gap may be several eV too narrow."], "caution": "Some of these results are doubtful; see the notes after them.", "values": {"magnetic_order": "ferromagnetic", "kind_of_order_is_decided_in_this_method": false, "net_moment_μB_per_formula_unit": 6.0, "magnetisation_T": 0.59, "site_moments_μB": {"Co": 2.65, "F": 0.06}, "list_of_orders": [{"order": "spins opposed in none of the Co–Co pairs at 3.07 Å and all at 4.82 Å", "energy_meV_per_magnetic_atom": -0.1}, {"order": "parallel spins", "energy_meV_per_magnetic_atom": 0}, {"order": "spins opposed in 1/3 of the Co–Co pairs at 3.07 Å and none at 4.82 Å", "energy_meV_per_magnetic_atom": 1.9}, {"order": "spins opposed in 1/3 of the Co–Co pairs at 3.07 Å and half at 4.82 Å", "energy_meV_per_magnetic_atom": 2.0}, {"order": "spins opposed in all of the Co–Co pairs at 3.07 Å and all at 4.82 Å", "energy_meV_per_magnetic_atom": 5.9}]}, "structure": {"cell": {"a": 5.313, "c": 4.817}, "sites": [["Ca", "1a", 0, 0, 0], ["Co", "2d", "1/3", "2/3", 0.5], ["F", "6k", 0.3475, 0, 0.2757]], "relaxed_in": "r²SCAN+U (U = 2.3 eV on Co)", "starting_structure": "a calculated one from the Alexandria database"}, "ground_state": {"method": "r²SCAN+U", "program": "dft", "energy_above_hull_meV_per_atom": 26}, "notes_on_the_results": {"notes": ["By their coarse meshes of k-points, the list's energies can be several meV off.", "The magnetic order is undecided, since the lowest states are too close to rank with confidence. One of them has opposed spins and no net moment, and the values are for another.", "No state is clearly lower than this one, of those found from ten collinear starts. The list's distances and energies, per Co, are from rougher runs with fewer k-points, on the structure relaxed from parallel spins. With the full k-points, and relaxed only where that promised a gain, the best other state lies 0.1 meV per Co lower. That is so slight that parallel spins are shown by convention. The gap depends on the order: in r²SCAN+U and on the same k-points, another state, with opposed spins and no net moment, has a gap that is 0.05 eV wider. The list leaves out further states, from +2.0 up.", "The electrons with a U may settle in several states, and this is the lowest that a search found in this cell."]}}